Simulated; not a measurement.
{"formula": "Ti4O7", "space_group": "P1", "property": "each d shell's own U and V, and the gap and moments with them", "method": {"name": "linear response for U and V, starting from the crystal as relaxed in r²SCAN+U (U = 1.4 eV on Ti)", "program": "dft", "settings": {"element": "Ti"}, "run_in": "PBEsol+U+V", "as_run": ["The DFT code calculated U and V by linear response in PBEsol, in the ground state's magnetic order and with no atom moved, and repeated that until they were self-consistent."], "by_quantity": ["band gap, spin moment of Ti: PBEsol with its own U and V"], "in_general": "U, the repulsion within a d shell, and V, that with the ligands' p shells, come from their occupations' response to shifted levels, self-consistently in PBEsol, on the ground state's structure and magnetic order. A U belongs to its functional and orbitals, here the 2+ ions'. Gaps missed measured ones by 0.7 eV on average. A 3d oxide's valence top can be falsely O p, as in LiCoO₂. The DFT code calculates the states, their responses and each U and V. Our own scripts take means, gaps and orbitals' shares from its outputs, and the middle of any V that it gives only as a range.", "caveats": ["U and V are calculated, but the orbitals on which they act were chosen here partly for giving gaps nearer to some measured ones, perhaps including this crystal's."]}, "notes": ["The DFT code calculated U and V by linear response in PBEsol, in the ground state's magnetic order and with no atom moved, and repeated that until they were self-consistent."], "structure": {"cell": {"a": 5.651, "b": 6.948, "c": 7.138, "alpha": 63.92, "beta": 71.25, "gamma": 75.47}, "sites": [["Ti", "1a", 0, 0, 0], ["Ti", "1a", 0.0019, 0.9982, 0.5052], ["Ti", "1a", 0.4323, 0.7323, 0.3201], ["Ti", "1a", 0.4498, 0.7482, 0.8139], ["Ti", "1a", 0.5157, 0.2787, 0.6556], ["Ti", "1a", 0.5365, 0.2651, 0.1543], ["Ti", "1a", 0.8978, 0.4734, 0.6713], ["Ti", "1a", 0.9143, 0.467, 0.1715], ["O", "1a", 0.0903, 0.701, 0.4903], ["O", "1a", 0.1259, 0.8873, 0.7602], ["O", "1a", 0.176, 0.2583, 0.7915], ["O", "1a", 0.2561, 0.4642, 0.0498], ["O", "1a", 0.3323, 0.8284, 0.0657], ["O", "1a", 0.3738, 0.0242, 0.3201], ["O", "1a", 0.5115, 0.4273, 0.3369], ["O", "1a", 0.5412, 0.5962, 0.6147], ["O", "1a", 0.6303, 0.9782, 0.6531], ["O", "1a", 0.6876, 0.2038, 0.8976], ["O", "1a", 0.7431, 0.5399, 0.9384], ["O", "1a", 0.802, 0.7434, 0.1792], ["O", "1a", 0.8828, 0.1532, 0.2176], ["O", "1a", 0.9146, 0.3208, 0.4752]], "relaxed_in": "r²SCAN+U (U = 1.4 eV on Ti)", "starting_structure": "a measured one from the Crystallography Open Database"}, "values": {"mean_U_by_linear_response_in_eV": 5.91, "mean_V_to_the_ligands_by_linear_response_in_eV": 1.22, "band_gap_by_PBEsol+U+V_in_eV": 2.49, "largest_moment_of_an_atom_by_PBEsol+U+V_in_μB": 0.7, "d_share_of_the_valence-band_top_by_PBEsol+U+V_in_%": 74}, "notes_on_the_results": {"notes": ["U: Ti1 5.80, Ti2 5.81, Ti3 6.14, Ti4 6.06, Ti5 5.74, Ti6 6.02, Ti7 5.76 and Ti8 5.98 eV. V: Ti–O 1.35 to 1.39 eV at 1.83 Å and 0.81 to 0.92 eV at 2.23 Å, with 0.87 to 1.50 eV at lengths between.", "Raising the d levels of one Ti atom drives electrons out of its shell at 0.274 per eV with the potential held, and at 0.111 once the other electrons have responded, on average over the Ti atoms. U is roughly the difference of those two rates' reciprocals.", "Occupations of the natural d orbitals, out of 1: Ti7, 2.17 electrons, majority 0.96, 0.22, 0.19, 0.11, 0.09 and minority 0.20, 0.17, 0.10, 0.08, 0.06; Ti6, 1.95 electrons, 0.28 × 2, 0.17, 0.14, 0.12 of each spin; Ti8, 1.96 electrons, 0.27 × 2, 0.17, 0.14, 0.13 of each spin. The other atoms' are left out.", "Band gap: U and V give 2.49 eV, the same U alone gives 2.29 eV, and plain PBEsol gives none.", "Moments within atomic spheres, with U and V, with the same U alone and with neither, in turn: Ti1 0.70, 0.70 and 0.28; Ti2 0.67, 0.68 and 0.34; Ti3 0.00, 0.00 and 0.14; Ti4 0.03, 0.02 and 0.07; Ti5 0.65, 0.66 and 0.23; Ti7 0.64, 0.65 and 0.19 μB.", "Within 0.3 eV of the k-mesh's band edges, the valence band is 74% Ti d and 25% O p, and the conduction band 91% Ti d and 7% O p. Here d is counted on the 2+ ions' orbitals."]}, "run_times": {"this_calculation": ["PBEsol+U+V self-consistent Hubbard parameters by DFPT with ground states and bands (44 atoms, 6 k-points, 4-point q-mesh, spin-polarised): 39 min on 60 vCPUs (AMD EPYC)."]}}